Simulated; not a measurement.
{"formula": "Cs2PbCl3F", "space_group": "Immm", "property": "effective masses", "method": {"name": "r²SCAN+rVV10 without spin–orbit coupling or phonons, as the bare bands' conductivity masses, averaged over each edge's carriers at 300 K", "program": "The DFT code and BoltzTraP2 26.3.1", "known_error": "Without spin–orbit coupling, masses in compounds of Tl, Pb, Bi, Po or At can be far off, and in our tests on two lead chalcogenides were about four times the measured ones or more."}, "notes": ["A carrier's mass is the harmonic mean over directions.", "The distance to the next band is the least at one k-point, among the states within 0.1 eV of the edge.", "Spin–orbit coupling on its heavy atoms can change the masses markedly.", "Values are capped at 50 mₑ. A heavier mass is only rough, and the interpolation's noise can make it far too light.", "Coordinates of k are in the reciprocal axes of the conventional cell.", "The remaining notes are on the crystal's structure and ground state.", "Without spin–orbit coupling, the gap in r²SCAN+rVV10 of a halide of Tl or Pb is typically about 10% too narrow.", "With spin–orbit coupling a gap in r²SCAN+rVV10 is usually too narrow, so it needn't be nearer the real one than the gap without."], "structure": {"cell": {"a": 4.747, "b": 5.629, "c": 17.762}, "sites": [["Cs", "4i", 0, 0, 0.3554], ["Pb", "2a", 0, 0, 0], ["Cl", "2d", 0.5, 0, 0.5], ["Cl", "4i", 0, 0, 0.1638], ["F", "2b", 0, 0.5, 0.5]], "relaxed_in": "r²SCAN+rVV10", "starting_structure": "a calculated one from the Alexandria database"}, "values": {"electron_mass_mₑ": 0.39, "electron_masses_by_direction_mₑ": {"along b": 0.15, "along a": 1.4, "along c": 4.2}, "electron_density_of_states_mass_mₑ": 1.1, "effective_density_of_conduction_states_at_300_K_per_cm3": 2.9e+19, "conduction_bottom_at": "zone-boundary point k = (0.5, 0.5, 0)", "distance_to_the_next_conduction_band_eV": 0.09, "hole_mass_mₑ": 0.45, "hole_masses_by_direction_mₑ": {"along b": 0.23, "along a": 0.41, "along c": "over 50"}, "hole_density_of_states_mass_mₑ": 1.2, "effective_density_of_valence_states_at_300_K_per_cm3": 3.5e+19, "valence_top_at": "zone-boundary point k = (0.5, 0.5, 0)", "distance_to_the_next_valence_band_eV": 1.85}, "ground_state": {"method": "r²SCAN+rVV10", "program": "dft", "energy_above_hull_meV_per_atom": 59, "magnetic_order": "none"}, "notes_on_the_results": {"notes": ["Holes, whose edge lies at the zone-boundary point k = (0.5, 0.5, 0): 0.23 mₑ along b, 0.41 along a and 630 along c, with a harmonic mean of 0.45. Their density-of-states mass, with all bands and valleys, is 1.24 mₑ. At the edge's own wavevector, the next band lies 1.95 eV lower. Among the states within 0.1 eV of the edge, that vertical distance falls to about 1.85 eV."]}, "run_times": {"this_property": ["r²SCAN+rVV10 single point with band energies (7 atoms, 36 k-points, bands at 48 k-points): 16 s on 4 vCPUs (Intel Xeon).", "r²SCAN+rVV10 single point with band energies, 5 runs (7 atoms, 36 k-points): from 7 s (bands at 258 k-points) to 11 s (bands at 138 k-points) on 16 vCPUs (Intel Xeon), summing to 44 s.", "BoltzTraP2, band interpolation and Boltzmann transport (7 atoms, 3 bands, 676 irreducible k-points): 17 s on 4 vCPUs (AMD EPYC).", "Together these used 14 vCPU-minutes."]}}